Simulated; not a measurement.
{"material": "amorphous Zn₀.₆Sc₀.₄O₁.₂ on SiGe₃", "family": "amorphous insulators on silicon, germanium and other cubic channels", "design": {"channel": "SiGe3", "host": "Zn", "guest": "Sc", "share": 0.4, "nitrogen": 0}, "what": "one periodic stack of amorphous Zn₀.₆Sc₀.₄O₁.₂ and SiGe₃(001), with two interfaces", "formula": "Sc26Zn39Ge64O94Si24", "method": "A stack is periodic, with two abrupt interfaces on SiGe₃(001), and has no native oxide, interlayer, hydrogen or fixed charge. The insulator has just enough extra anions to take the electrons of the faces' cut bonds. The channel is an unstrained, ordered cell of eight atoms, and not a random alloy. The insulator was melted and quenched between the faces by the learned potential PET-MAD, with every mass set to 25 u, under restraints that keep the channel whole, its back bonds free of anions, the anions apart and the film unpolarised. Then r²SCAN relaxed it for up to about eight steps at one k-point, with the channel's inner planes held, and lined up the two sides by the potentials at their atoms. The insulator's edges are medians over 6 cells of the glass alone, which PET-MAD quenched and r²SCAN relaxed. They are from PBE0 with 1/ε∞ of exact exchange, in one snapshot of PET-MAD's zero-point and 300 K vibrations. The channel's edges are HSE06's at r²SCAN's lattice, with the valence edge raised as spin–orbit coupling raises r²SCAN's. The code is our DFT code, but for the channel's lattice and spin–orbit shift and the glass's ε∞, which are VASP's.", "check_against_measurements": {"summary": "This method failed its check, against internal photoemission from one group on 12 channels and photoemission from seven groups on silicon. Between channels, a change in the insulator's conduction edge over the channel's valence edge was 0.68 eV off (root mean square), where 0.5 was allowed and predicting no change gives 0.70. A change of insulator was 0.69 eV off for electrons, against 0.64, and 0.87 for holes, against 0.92. Without silica, both were about twice as far off as predicting no change. Against internal photoemission, the conduction edges of insulators other than silica lay 0.5 eV too low on silicon, on average, and 0.5 eV too high on germanium. Barriers for holes were 0.7 eV too high on average, and Al₂O₃'s and HfO₂'s on silicon 0.9 to 2.3 eV too high. Nine of the alloy channels weren't compared, SiGe among them. The channel's gap, which the barrier for electrons subtracts, is unchecked, as are the density, the permittivity and the bonds.", "properties": {}}, "caveats": ["The potential feels no long-range field, and it sets where the ions near the interface end up, and so the interface's dipole. Melting eight pairs again in r²SCAN moved their mean barriers by up to 0.7 eV, and the standard errors leave that out.", "A stack has a gap if r²SCAN gives it over 0.3 eV at its one k-point. The others are averaged in, and the mean is unsound if they are the majority.", "By our own rule, a cell is partly crystallised if its cations' strongest Bragg peak is over half a perfect crystal's. Glassy ones have 0.15 to 0.4 of it, and some lie between.", "The hybrid's gaps of these glasses can miss those of real films by about 2 eV either way. Silica's is 9.9 eV against a measured 8.9 (Afanas'ev and Stesmans, 2000)."], "this_stack": {"electron_barrier_ev": 1.208, "hole_barrier_ev": 2.351, "r2scan_gap_at_one_k_point_ev": 1.197}, "mean_of_all_stacks": {"electron_barrier_ev": 1.097, "hole_barrier_ev": 2.464, "percent_with_a_gap": 100.0}, "partly_crystallised": false, "strongest_bragg_peak_of_the_cations": 0.207, "mean_atom_of_the_channel_faces": {"bonds_to_insulator_anions": 2.0, "bonds_to_insulator_cations": 0.0, "bonds_along_the_face": 0.0, "share_with_under_four_bonds": 0.0}, "largest_force_left_ev_angstrom": 0.353, "quench_ps": 14.4, "structure_from_learned_potential": {"lattice_angstrom": [[11.229, 0.0, 0.0], [0.0, 11.229, 0.0], [0.0, 0.0, 32.131]], "sites_fractional": [["Ge", 0.0398, 0.0335, 0.4383], ["Ge", 0.2269, 0.2614, 0.4316], ["Ge", 0.9756, 0.4852, 0.4391], ["Ge", 0.2678, 0.7623, 0.4373], ["Ge", 0.4791, 0.9757, 0.4384], ["Ge", 0.753, 0.2679, 0.4339], ["Ge", 0.5182, 0.5251, 0.4372], ["Ge", 0.7263, 0.7488, 0.4364], ["Ge", 0.3732, 0.1303, 0.3965], ["Ge", 0.3705, 0.6216, 0.3927], ["Ge", 0.8724, 0.1185, 0.3961], ["Ge", 0.8711, 0.6319, 0.3959], ["Si", 0.1093, 0.3844, 0.389], ["Si", 0.1354, 0.8838, 0.3942], ["Si", 0.6241, 0.3861, 0.3914], ["Si", 0.617, 0.8781, 0.3908], ["Si", 0.2541, 0.0042, 0.3505], ["Si", 0.2457, 0.4987, 0.3498], ["Si", 0.7476, 0.9978, 0.3509], ["Si", 0.7523, 0.5049, 0.3502], ["Ge", 0.9934, 0.247, 0.3495], ["Ge", 0.0039, 0.7556, 0.3526], ["Ge", 0.5013, 0.2527, 0.3513], ["Ge", 0.4975, 0.748, 0.3491], ["Ge", 0.1264, 0.1236, 0.3058], ["Ge", 0.3736, 0.3764, 0.3058], ["Ge", 0.1264, 0.6236, 0.3058], ["Ge", 0.3736, 0.8764, 0.3058], ["Ge", 0.6264, 0.1236, 0.3058], ["Ge", 0.8736, 0.3764, 0.3058], ["Ge", 0.6264, 0.6236, 0.3058], ["Ge", 0.8736, 0.8764, 0.3058], ["Ge", 0.0014, 0.9986, 0.2611], ["Ge", 0.2486, 0.2514, 0.2611], ["Ge", 0.0014, 0.4986, 0.2611], ["Ge", 0.2486, 0.7514, 0.2611], ["Ge", 0.5014, 0.9986, 0.2611], ["Ge", 0.7486, 0.2514, 0.2611], ["Ge", 0.5014, 0.4986, 0.2611], ["Ge", 0.7486, 0.7514, 0.2611], ["Ge", 0.3736, 0.1236, 0.2175], ["Ge", 0.3736, 0.6236, 0.2175], ["Ge", 0.8736, 0.1236, 0.2175], ["Ge", 0.8736, 0.6236, 0.2175], ["Si", 0.1264, 0.3764, 0.2174], ["Si", 0.1264, 0.8764, 0.2174], ["Si", 0.6264, 0.3764, 0.2174], ["Si", 0.6264, 0.8764, 0.2174], ["Si", 0.2486, 0.9986, 0.1747], ["Si", 0.2486, 0.4986, 0.1747], ["Si", 0.7486, 0.9986, 0.1747], ["Si", 0.7486, 0.4986, 0.1747], ["Ge", 0.0014, 0.2514, 0.1747], ["Ge", 0.0014, 0.7514, 0.1747], ["Ge", 0.5014, 0.2514, 0.1747], ["Ge", 0.5014, 0.7514, 0.1747], ["Ge", 0.1264, 0.1236, 0.1311], ["Ge", 0.3736, 0.3764, 0.1311], ["Ge", 0.1264, 0.6236, 0.1311], ["Ge", 0.3736, 0.8764, 0.1311], ["Ge", 0.6264, 0.1236, 0.1311], ["Ge", 0.8736, 0.3764, 0.1311], ["Ge", 0.6264, 0.6236, 0.1311], ["Ge", 0.8736, 0.8764, 0.1311], ["Ge", 0.005, 0.9975, 0.0832], ["Ge", 0.2489, 0.2522, 0.0834], ["Ge", 0.0027, 0.5017, 0.0853], ["Ge", 0.2516, 0.7494, 0.0856], ["Ge", 0.5019, 0.9996, 0.0863], ["Ge", 0.7564, 0.2457, 0.0882], ["Ge", 0.502, 0.4995, 0.0856], ["Ge", 0.7527, 0.7512, 0.0837], ["Ge", 0.3726, 0.117, 0.0407], ["Ge", 0.3811, 0.6277, 0.0406], ["Ge", 0.879, 0.1287, 0.0404], ["Ge", 0.8809, 0.6254, 0.0383], ["Si", 0.1317, 0.3885, 0.0399], ["Si", 0.1373, 0.875, 0.0397], ["Si", 0.6374, 0.3742, 0.0477], ["Si", 0.637, 0.8896, 0.0423], ["Si", 0.2778, 0.9726, 0.9951], ["Si", 0.2429, 0.5255, 0.9965], ["Si", 0.7405, 0.026, 0.9965], ["Si", 0.7651, 0.4774, 0.0023], ["Ge", 0.9841, 0.2826, 0.9981], ["Ge", 0.0314, 0.7352, 0.993], ["Ge", 0.5308, 0.2311, 0.0061], ["Ge", 0.4983, 0.778, 0.0001], ["O", 0.7127, 0.8062, 0.7562], ["O", 0.0045, 0.2988, 0.7325], ["O", 0.8826, 0.5642, 0.7289], ["Zn", 0.3551, 0.8601, 0.6599], ["O", 0.9746, 0.7756, 0.5398], ["Sc", 0.4019, 0.8612, 0.5661], ["O", 0.4601, 0.7594, 0.6223], ["O", 0.48, 0.4919, 0.4891], ["O", 0.3843, 0.8812, 0.9804], ["Sc", 0.6554, 0.6268, 0.9125], ["Zn", 0.1334, 0.7456, 0.5305], ["O", 0.7716, 0.0218, 0.5437], ["O", 0.4996, 0.2897, 0.9569], ["Sc", 0.1378, 0.7496, 0.787], ["O", 0.5202, 0.0061, 0.7861], ["Sc", 0.534, 0.7362, 0.7316], ["O", 0.1996, 0.7781, 0.6614], ["O", 0.5628, 0.019, 0.4824], ["O", 0.0149, 0.5147, 0.4909], ["Zn", 0.9403, 0.9373, 0.923], ["O", 0.235, 0.2874, 0.6789], ["O", 0.8079, 0.975, 0.957], ["O", 0.2024, 0.68, 0.4783], ["Zn", 0.5758, 0.2871, 0.6901], ["O", 0.2983, 0.0116, 0.6333], ["O", 0.8177, 0.1521, 0.6322], ["O", 0.5088, 0.7105, 0.793], ["O", 0.0322, 0.2556, 0.9479], ["Zn", 0.747, 0.3208, 0.6241], ["Sc", 0.8459, 0.4967, 0.8256], ["Zn", 0.6113, 0.4044, 0.7815], ["Zn", 0.7346, 0.5032, 0.7023], ["O", 0.2518, 0.4477, 0.5527], ["Zn", 0.5845, 0.5872, 0.5257], ["O", 0.6367, 0.6462, 0.6861], ["Zn", 0.2362, 0.6141, 0.9133], ["Sc", 0.4279, 0.3996, 0.914], ["O", 0.0954, 0.5804, 0.8824], ["O", 0.3063, 0.4866, 0.9529], ["O", 0.3237, 0.4549, 0.8655], ["O", 0.0415, 0.0395, 0.8805], ["O", 0.0767, 0.2882, 0.616], ["Zn", 0.7337, 0.2008, 0.8372], ["O", 0.432, 0.2563, 0.7247], ["O", 0.7851, 0.0924, 0.7322], ["Zn", 0.3314, 0.546, 0.7613], ["Zn", 0.9951, 0.3927, 0.5788], ["O", 0.8609, 0.3824, 0.9805], ["O", 0.2112, 0.0239, 0.9556], ["O", 0.6185, 0.6417, 0.4535], ["O", 0.3985, 0.6105, 0.7091], ["Zn", 0.5145, 0.3528, 0.5919], ["Zn", 0.52, 0.1597, 0.7611], ["O", 0.0117, 0.474, 0.8027], ["Zn", 0.7905, 0.3914, 0.9181], ["Sc", 0.1041, 0.9967, 0.7425], ["O", 0.4587, 0.4737, 0.7964], ["Zn", 0.1381, 0.017, 0.5312], ["Sc", 0.8893, 0.132, 0.5755], ["Zn", 0.3772, 0.3711, 0.5149], ["O", 0.6349, 0.1209, 0.9821], ["O", 0.0825, 0.8133, 0.8455], ["O", 0.1442, 0.6335, 0.7388], ["Sc", 0.3622, 0.1503, 0.6671], ["O", 0.0842, 0.497, 0.6749], ["O", 0.306, 0.002, 0.8607], ["O", 0.0278, 0.0008, 0.6804], ["O", 0.7254, 0.2524, 0.895], ["Sc", 0.2269, 0.6172, 0.6823], ["O", 0.7663, 0.8197, 0.4835], ["Sc", 0.1616, 0.4742, 0.8369], ["Sc", 0.9352, 0.5711, 0.6518], ["O", 0.5715, 0.4103, 0.6491], ["Zn", 0.0501, 0.3066, 0.6746], ["Zn", 0.7064, 0.9312, 0.8721], ["O", 0.8639, 0.3742, 0.4517], ["O", 0.0186, 0.9808, 0.4897], ["O", 0.7669, 0.6919, 0.6036], ["Zn", 0.0995, 0.119, 0.9294], ["Zn", 0.8456, 0.0367, 0.6795], ["Zn", 0.0075, 0.2766, 0.8038], ["Zn", 0.4866, 0.8405, 0.9051], ["O", 0.9972, 0.7788, 0.9414], ["O", 0.5727, 0.247, 0.8101], ["O", 0.5063, 0.5338, 0.5804], ["Sc", 0.2393, 0.3688, 0.6193], ["O", 0.5317, 0.0123, 0.5735], ["Zn", 0.8285, 0.2535, 0.745], ["Zn", 0.3365, 0.5897, 0.576], ["Zn", 0.0458, 0.8315, 0.6706], ["O", 0.6883, 0.3545, 0.7297], ["O", 0.8183, 0.5421, 0.8882], ["Zn", 0.3789, 0.1206, 0.5692], ["Sc", 0.961, 0.6998, 0.8772], ["O", 0.6924, 0.5204, 0.9622], ["Sc", 0.4912, 0.569, 0.6502], ["Sc", 0.688, 0.7133, 0.8108], ["Sc", 0.1789, 0.12, 0.8393], ["O", 0.3145, 0.5276, 0.6354], ["O", 0.3478, 0.7366, 0.889], ["O", 0.9887, 0.8609, 0.7659], ["O", 0.5586, 0.0046, 0.8908], ["Sc", 0.8677, 0.6405, 0.5557], ["O", 0.5614, 0.7463, 0.9509], ["O", 0.6512, 0.2403, 0.5831], ["O", 0.8633, 0.862, 0.8758], ["O", 0.2966, 0.9928, 0.5418], ["O", 0.4499, 0.8727, 0.7092], ["O", 0.6943, 0.5405, 0.8013], ["O", 0.5412, 0.1355, 0.6635], ["Sc", 0.6096, 0.1489, 0.5276], ["O", 0.5302, 0.5289, 0.8899], ["O", 0.9839, 0.5542, 0.5911], ["O", 0.9103, 0.7405, 0.6771], ["O", 0.7765, 0.0285, 0.8242], ["O", 0.8382, 0.3077, 0.8061], ["O", 0.5464, 0.7682, 0.5387], ["O", 0.2603, 0.6312, 0.8128], ["Zn", 0.6401, 0.8979, 0.5178], ["O", 0.3771, 0.8647, 0.458], ["Sc", 0.0373, 0.4868, 0.7409], ["Sc", 0.4268, 0.6142, 0.8397], ["O", 0.7269, 0.9339, 0.6513], ["Sc", 0.9523, 0.9507, 0.8282], ["O", 0.1507, 0.629, 0.9786], ["O", 0.0548, 0.0893, 0.7944], ["O", 0.2583, 0.0784, 0.7211], ["Sc", 0.3912, 0.3304, 0.824], ["O", 0.6276, 0.7626, 0.8689], ["Zn", 0.2354, 0.8512, 0.8674], ["Zn", 0.7441, 0.7706, 0.6602], ["O", 0.3244, 0.1739, 0.8016], ["O", 0.8751, 0.6781, 0.8212], ["O", 0.369, 0.2522, 0.61], ["O", 0.4383, 0.2417, 0.8782], ["O", 0.2329, 0.4026, 0.7747], ["O", 0.1339, 0.2883, 0.846], ["O", 0.274, 0.7404, 0.561], ["Zn", 0.5869, 0.1733, 0.9171], ["Zn", 0.7056, 0.9806, 0.7683], ["O", 0.4577, 0.2342, 0.5305], ["O", 0.898, 0.2902, 0.5485], ["O", 0.226, 0.8904, 0.7714], ["Sc", 0.6445, 0.0639, 0.6214], ["Sc", 0.2601, 0.2543, 0.7415], ["Zn", 0.8777, 0.7373, 0.7432], ["Zn", 0.373, 0.9588, 0.7531], ["Zn", 0.7984, 0.3822, 0.5127], ["Sc", 0.4546, 0.0804, 0.8435], ["O", 0.1365, 0.15, 0.4565], ["O", 0.8303, 0.4331, 0.6543], ["O", 0.0413, 0.0424, 0.5796], ["O", 0.7493, 0.5367, 0.527], ["Zn", 0.1829, 0.5059, 0.4994], ["O", 0.2641, 0.3694, 0.469], ["Zn", 0.8862, 0.9071, 0.5182], ["Zn", 0.6077, 0.7283, 0.5936], ["Zn", 0.1293, 0.0355, 0.6299], ["O", 0.6985, 0.2508, 0.4851]]}, "structure_after_r2scan": {"lattice_angstrom": [[11.229, 0.0, 0.0], [0.0, 11.229, 0.0], [0.0, 0.0, 32.131]], "sites_fractional": [["Ge", 0.0337, 0.028, 0.4402], ["Ge", 0.2201, 0.2527, 0.4294], ["Ge", 0.9751, 0.4828, 0.4377], ["Ge", 0.2683, 0.763, 0.4371], ["Ge", 0.4789, 0.9762, 0.4367], ["Ge", 0.7564, 0.2676, 0.4334], ["Ge", 0.5132, 0.5197, 0.436], ["Ge", 0.7174, 0.7466, 0.4413], ["Ge", 0.3717, 0.1289, 0.3958], ["Ge", 0.3685, 0.6209, 0.3922], ["Ge", 0.8711, 0.1162, 0.3966], ["Ge", 0.8668, 0.6336, 0.3984], ["Si", 0.1081, 0.3818, 0.3879], ["Si", 0.1324, 0.8827, 0.3954], ["Si", 0.6247, 0.3834, 0.3918], ["Si", 0.6186, 0.876, 0.3919], ["Si", 0.2519, 0.0018, 0.3504], ["Si", 0.2451, 0.4975, 0.3489], ["Si", 0.7473, 0.9963, 0.3506], ["Si", 0.7514, 0.505, 0.3505], ["Ge", 0.9915, 0.2446, 0.3489], ["Ge", 0.0015, 0.7546, 0.3529], ["Ge", 0.501, 0.252, 0.3507], ["Ge", 0.4984, 0.7476, 0.349], ["Ge", 0.1264, 0.1236, 0.3058], ["Ge", 0.3736, 0.3764, 0.3058], ["Ge", 0.1264, 0.6236, 0.3058], ["Ge", 0.3736, 0.8764, 0.3058], ["Ge", 0.6264, 0.1236, 0.3058], ["Ge", 0.8736, 0.3764, 0.3058], ["Ge", 0.6264, 0.6236, 0.3058], ["Ge", 0.8736, 0.8764, 0.3058], ["Ge", 0.0014, 0.9986, 0.2611], ["Ge", 0.2486, 0.2514, 0.2611], ["Ge", 0.0014, 0.4986, 0.2611], ["Ge", 0.2486, 0.7514, 0.2611], ["Ge", 0.5014, 0.9986, 0.2611], ["Ge", 0.7486, 0.2514, 0.2611], ["Ge", 0.5014, 0.4986, 0.2611], ["Ge", 0.7486, 0.7514, 0.2611], ["Ge", 0.3736, 0.1236, 0.2175], ["Ge", 0.3736, 0.6236, 0.2175], ["Ge", 0.8736, 0.1236, 0.2175], ["Ge", 0.8736, 0.6236, 0.2175], ["Si", 0.1264, 0.3764, 0.2174], ["Si", 0.1264, 0.8764, 0.2174], ["Si", 0.6264, 0.3764, 0.2174], ["Si", 0.6264, 0.8764, 0.2174], ["Si", 0.2486, 0.9986, 0.1747], ["Si", 0.2486, 0.4986, 0.1747], ["Si", 0.7486, 0.9986, 0.1747], ["Si", 0.7486, 0.4986, 0.1747], ["Ge", 0.0014, 0.2514, 0.1747], ["Ge", 0.0014, 0.7514, 0.1747], ["Ge", 0.5014, 0.2514, 0.1747], ["Ge", 0.5014, 0.7514, 0.1747], ["Ge", 0.1264, 0.1236, 0.1311], ["Ge", 0.3736, 0.3764, 0.1311], ["Ge", 0.1264, 0.6236, 0.1311], ["Ge", 0.3736, 0.8764, 0.1311], ["Ge", 0.6264, 0.1236, 0.1311], ["Ge", 0.8736, 0.3764, 0.1311], ["Ge", 0.6264, 0.6236, 0.1311], ["Ge", 0.8736, 0.8764, 0.1311], ["Ge", 0.0062, 0.995, 0.0839], ["Ge", 0.2505, 0.2488, 0.084], ["Ge", 0.0049, 0.4978, 0.0859], ["Ge", 0.2522, 0.7483, 0.0852], ["Ge", 0.5025, 0.9972, 0.0863], ["Ge", 0.7576, 0.2435, 0.0888], ["Ge", 0.5021, 0.4982, 0.0863], ["Ge", 0.7519, 0.7498, 0.0843], ["Ge", 0.3728, 0.1146, 0.0403], ["Ge", 0.3802, 0.6238, 0.0401], ["Ge", 0.8763, 0.1213, 0.0408], ["Ge", 0.8815, 0.6213, 0.0405], ["Si", 0.1293, 0.3785, 0.0395], ["Si", 0.1365, 0.8745, 0.0389], ["Si", 0.6355, 0.3701, 0.0489], ["Si", 0.6308, 0.8809, 0.0413], ["Si", 0.2673, 0.9823, 0.993], ["Si", 0.2435, 0.5136, 0.9981], ["Si", 0.7407, 0.0135, 0.9975], ["Si", 0.7608, 0.4786, 0.0057], ["Ge", 0.9742, 0.2772, 0.9977], ["Ge", 0.0347, 0.7241, 0.9956], ["Ge", 0.5362, 0.2229, 0.0071], ["Ge", 0.4845, 0.7794, 0.9976], ["O", 0.711, 0.7676, 0.759], ["O", 0.9758, 0.2698, 0.7246], ["O", 0.8685, 0.5239, 0.7433], ["Zn", 0.3476, 0.8191, 0.6677], ["O", 0.9605, 0.7701, 0.5385], ["Sc", 0.3755, 0.8322, 0.5755], ["O", 0.4484, 0.7193, 0.6277], ["O", 0.4671, 0.4775, 0.4866], ["O", 0.3703, 0.8856, 0.9777], ["Sc", 0.6499, 0.6028, 0.915], ["Zn", 0.1187, 0.7278, 0.5313], ["O", 0.7861, 0.039, 0.5532], ["O", 0.5065, 0.2773, 0.9573], ["Sc", 0.1322, 0.7105, 0.7878], ["O", 0.5257, 0.9725, 0.788], ["Sc", 0.5303, 0.6965, 0.7347], ["O", 0.1841, 0.7507, 0.6713], ["O", 0.5601, 0.0142, 0.4821], ["O", 0.0203, 0.516, 0.4888], ["Zn", 0.9472, 0.918, 0.9263], ["O", 0.2465, 0.2443, 0.6822], ["O", 0.8098, 0.96, 0.9585], ["O", 0.2089, 0.6817, 0.4799], ["Zn", 0.5718, 0.2574, 0.6887], ["O", 0.3044, 0.9594, 0.6336], ["O", 0.8293, 0.1501, 0.6379], ["O", 0.5086, 0.6765, 0.7964], ["O", 0.9902, 0.2544, 0.9433], ["Zn", 0.7311, 0.3113, 0.626], ["Sc", 0.8487, 0.4653, 0.8266], ["Zn", 0.6112, 0.3724, 0.7834], ["Zn", 0.7371, 0.4797, 0.7054], ["O", 0.2258, 0.4297, 0.5488], ["Zn", 0.5707, 0.5642, 0.5245], ["O", 0.632, 0.6148, 0.6873], ["Zn", 0.2321, 0.599, 0.9162], ["Sc", 0.4234, 0.3747, 0.915], ["O", 0.0958, 0.5492, 0.8852], ["O", 0.3028, 0.4678, 0.9545], ["O", 0.3245, 0.417, 0.8653], ["O", 0.0419, 0.0088, 0.8827], ["O", 0.0606, 0.2743, 0.6138], ["Zn", 0.7329, 0.1675, 0.8396], ["O", 0.4466, 0.195, 0.7252], ["O", 0.7455, 0.0697, 0.7353], ["Zn", 0.3189, 0.5017, 0.7626], ["Zn", 0.049, 0.3933, 0.5612], ["O", 0.8515, 0.3807, 0.9836], ["O", 0.1952, 0.054, 0.9583], ["O", 0.6064, 0.6385, 0.4554], ["O", 0.3915, 0.5739, 0.7111], ["Zn", 0.5032, 0.3223, 0.5899], ["Zn", 0.573, 0.1177, 0.756], ["O", 0.0179, 0.4188, 0.805], ["Zn", 0.8354, 0.346, 0.9188], ["Sc", 0.1075, 0.961, 0.7449], ["O", 0.4572, 0.4406, 0.796], ["Zn", 0.1331, 0.9946, 0.5327], ["Sc", 0.9209, 0.1469, 0.582], ["Zn", 0.3692, 0.3482, 0.5125], ["O", 0.6364, 0.1095, 0.9831], ["O", 0.078, 0.7792, 0.8456], ["O", 0.1453, 0.5795, 0.7427], ["Sc", 0.3723, 0.1083, 0.665], ["O", 0.0703, 0.473, 0.674], ["O", 0.3186, 0.9618, 0.8629], ["O", 0.021, 0.9716, 0.6842], ["O", 0.7365, 0.2225, 0.8964], ["Sc", 0.2152, 0.5828, 0.6845], ["O", 0.7426, 0.8129, 0.4914], ["Sc", 0.1625, 0.4403, 0.8409], ["Sc", 0.9322, 0.5478, 0.6427], ["O", 0.5647, 0.3804, 0.6474], ["Zn", 0.9819, 0.2889, 0.6662], ["Zn", 0.7106, 0.9011, 0.8776], ["O", 0.8673, 0.3714, 0.4518], ["O", 0.008, 0.9767, 0.4917], ["O", 0.7546, 0.6656, 0.6034], ["Zn", 0.0935, 0.1427, 0.9186], ["Zn", 0.8368, 0.0226, 0.6828], ["Zn", 0.0052, 0.2332, 0.8158], ["Zn", 0.4774, 0.8241, 0.9022], ["O", 0.9987, 0.7577, 0.9435], ["O", 0.5758, 0.2083, 0.8096], ["O", 0.4913, 0.5085, 0.5802], ["Sc", 0.2277, 0.3252, 0.629], ["O", 0.5427, 0.9914, 0.5689], ["Zn", 0.8206, 0.2265, 0.7474], ["Zn", 0.318, 0.5575, 0.5785], ["Zn", 0.0244, 0.8003, 0.6805], ["O", 0.6808, 0.3285, 0.7299], ["O", 0.8274, 0.5071, 0.8911], ["Zn", 0.3864, 0.0959, 0.5642], ["Sc", 0.9572, 0.6665, 0.8812], ["O", 0.6834, 0.5405, 0.9707], ["Sc", 0.4795, 0.5384, 0.6529], ["Sc", 0.6858, 0.6781, 0.8145], ["Sc", 0.1896, 0.0742, 0.841], ["O", 0.3033, 0.491, 0.6373], ["O", 0.3461, 0.7057, 0.8877], ["O", 0.9939, 0.818, 0.7611], ["O", 0.5649, 0.9811, 0.8914], ["Sc", 0.8539, 0.6317, 0.5521], ["O", 0.5442, 0.7361, 0.9493], ["O", 0.6569, 0.2274, 0.5823], ["O", 0.8662, 0.8318, 0.8802], ["O", 0.2931, 0.9662, 0.5435], ["O", 0.4477, 0.8352, 0.7146], ["O", 0.6873, 0.5031, 0.8103], ["O", 0.5493, 0.1092, 0.6559], ["Sc", 0.6271, 0.1364, 0.5274], ["O", 0.5242, 0.5051, 0.8921], ["O", 0.9764, 0.5399, 0.5835], ["O", 0.8971, 0.6951, 0.6794], ["O", 0.7819, 0.9935, 0.8262], ["O", 0.84, 0.2693, 0.808], ["O", 0.5148, 0.742, 0.5426], ["O", 0.2537, 0.5917, 0.8149], ["Zn", 0.59, 0.8763, 0.5182], ["O", 0.3805, 0.863, 0.4566], ["Sc", 0.0231, 0.4418, 0.7411], ["Sc", 0.4232, 0.5783, 0.8408], ["O", 0.7369, 0.9131, 0.6506], ["Sc", 0.9536, 0.922, 0.8341], ["O", 0.1529, 0.618, 0.9799], ["O", 0.0572, 0.0562, 0.7966], ["O", 0.2608, 0.0333, 0.7227], ["Sc", 0.3952, 0.2948, 0.8239], ["O", 0.6326, 0.7365, 0.8712], ["Zn", 0.2364, 0.8152, 0.8622], ["Zn", 0.7364, 0.7466, 0.6593], ["O", 0.3259, 0.134, 0.8048], ["O", 0.8768, 0.6448, 0.8238], ["O", 0.3563, 0.2129, 0.6097], ["O", 0.447, 0.2137, 0.8792], ["O", 0.2419, 0.3484, 0.7801], ["O", 0.1313, 0.2365, 0.8595], ["O", 0.2504, 0.7123, 0.5678], ["Zn", 0.5898, 0.1566, 0.9175], ["Zn", 0.7056, 0.9359, 0.774], ["O", 0.4643, 0.2271, 0.5337], ["O", 0.9235, 0.2874, 0.5445], ["O", 0.2265, 0.8555, 0.7785], ["Sc", 0.6657, 0.0422, 0.6148], ["Sc", 0.2773, 0.2068, 0.7429], ["Zn", 0.8716, 0.6974, 0.7465], ["Zn", 0.3758, 0.927, 0.7587], ["Zn", 0.8065, 0.3708, 0.5143], ["Sc", 0.4659, 0.0515, 0.8427], ["O", 0.1324, 0.1443, 0.4564], ["O", 0.8311, 0.4113, 0.6566], ["O", 0.0513, 0.025, 0.5843], ["O", 0.7385, 0.5222, 0.5248], ["Zn", 0.1923, 0.5062, 0.4926], ["O", 0.2609, 0.3598, 0.4668], ["Zn", 0.8692, 0.9109, 0.5237], ["Zn", 0.5898, 0.6847, 0.5932], ["Zn", 0.1325, 0.9873, 0.634], ["O", 0.7048, 0.2423, 0.4847]]}, "definitions": "The barrier for holes is the channel's valence edge less the insulator's, and that for electrons is the insulator's conduction edge less the channel's. By our own rule, the glass's valence edge passes over one filled level for every 20 anions, which in oxides usually puts it 0.2 to 0.7 eV under the highest, and with nitrogen can put it further. Its conduction edge passes over up to as many empty levels that are spread over fewer than ten atoms.", "run_times": ["r²SCAN and HSE06 on the channel's crystal in our DFT code (8 atoms): 227 s on 16 vCPUs (AMD EPYC).", "melt, quench and vibrations of the glass with PET-MAD, 6 runs (121 atoms): 1,532 to 2,779 s each on 4 vCPUs (AMD EPYC, Intel Xeon).", "r²SCAN relaxation of the glass in our DFT code, 6 runs (121 atoms): 198 to 556 s each on 16 vCPUs (AMD EPYC, Intel Xeon).", "levels of the glass in our DFT code, once with HSE06 and twice with dielectric-dependent PBE0, 6 runs (121 atoms): 420 to 1,261 s each on 16 vCPUs (AMD EPYC, Intel Xeon).", "melt and quench of the insulator on the channel with PET-MAD, 10 runs (247 atoms): 689 to 1,807 s each on 16 vCPUs (AMD EPYC, Intel Xeon).", "r²SCAN relaxation of the stack in our DFT code, 10 runs (247 atoms): 240 to 1,325 s each on 16 vCPUs (AMD EPYC, Intel Xeon)."]}